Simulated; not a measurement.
{"formula": "TlCrMoF6", "space_group": "C2/c", "property": "effective masses", "method": {"name": "r²SCAN+U without spin–orbit coupling or phonons, as the bare bands' conductivity masses, averaged over each edge's carriers at 300 K", "program": "The DFT code and BoltzTraP2 26.3.1"}, "notes": ["A carrier's mass is the harmonic mean over directions.", "The distance to the next band is the least at one k-point, among the states within 0.1 eV of the edge.", "Spin–orbit coupling on its heavy atoms can change the masses markedly.", "The moments are held in their order, which a real crystal may have lost at 300 K. Another order, even of nearly the same energy, can halve or double a heavy mass.", "Values are capped at 50 mₑ. A heavier mass is only rough, and the interpolation's noise can make it far too light.", "These masses can depend strongly on the U, and with the same U two codes differed by a quarter in one of our tests. Real carriers in such a crystal may hop as small polarons, which are left out.", "The remaining notes are on the crystal's structure and ground state.", "The gap in r²SCAN+U may be too narrow, but a U on Mo or W can also open a gap in a crystal that is really a metal.", "r²SCAN+U can choose the wrong magnetic order, or give one to a crystal that really has none.", "With a U, an order of the d orbitals can distort a crystal far more than it really does."], "caution": "Some of these results are doubtful; see the notes after them.", "structure": {"cell": {"a": 5.827, "b": 9.451, "c": 11.821, "beta": 91.63}, "sites": [["Tl", "4a", 0, 0, 0], ["Cr", "4e", 0, 0.3235, 0.25], ["Mo", "4e", 0, 0.6583, 0.25], ["F", "8f", 0.1319, 0.4845, 0.3425], ["F", "8f", 0.1566, 0.1945, 0.8506], ["F", "8f", 0.1879, 0.1741, 0.332]], "relaxed_in": "r²SCAN+U (U = 1 eV on Cr and 2.7 eV on Mo)", "starting_structure": "a calculated one from the Alexandria database"}, "values": {"electron_mass_mₑ": 15, "electron_masses_by_direction_mₑ": {"normal to the bc plane": 6.2, "along c": 39, "along b": "over 50"}, "electron_density_of_states_mass_mₑ": 15, "effective_density_of_conduction_states_at_300_K_per_cm3": 1.4e+21, "distance_to_the_next_conduction_band_of_its_spin_eV": 0.0, "hole_mass_mₑ": "over 50", "hole_masses_by_direction_mₑ": {"at 14° from [10−1]": "over 50", "at 23° from [101]": "over 50", "along b": "over 50"}, "hole_density_of_states_mass_mₑ": 24, "effective_density_of_valence_states_at_300_K_per_cm3": 3e+21, "distance_to_the_next_valence_band_of_its_spin_eV": 0.0}, "ground_state": {"method": "r²SCAN+U", "program": "dft", "energy_above_hull_meV_per_atom": 104, "magnetic_order": "antiferromagnetic"}, "notes_on_the_results": {"notes": ["Electrons: 6.16 mₑ normal to the bc plane, 38.6 along c and 170 along b, with a harmonic mean of 15.5. Their density-of-states mass, with all bands and valleys, is 14.5 mₑ. At the edge's own wavevector, the next band of its spin lies 0.02 eV higher. Among the states within 0.1 eV of the edge, that vertical distance falls to zero.", "Holes: 81 mₑ at 14° from [10−1], 290 at 23° from [101] and 720 along b, with a harmonic mean of 170. Their density-of-states mass, with all bands and valleys, is 24.4 mₑ. At the edge's own wavevector, the next band of its spin lies 0.03 eV lower. Among the states within 0.1 eV of the edge, that vertical distance falls to zero.", "The gap of these bands, 2.16 eV, is well under HSE06's, 3.81, but HSE06 can overstate the gaps of such compounds, so either may be the nearer.", "The magnetic cell is twice as large as the crystal's primitive cell. That folds the bands, so the next band can be the same one, brought from another wavevector.", "The remaining notes are on the crystal's structure and ground state.", "The crystal's relaxation began in space group P-31c with 18 atoms in the primitive cell, and didn't keep that symmetry.", "The lowest calculated mixture of competing phases rests on the fitted energy of Mo, with which that metal's compounds are usually off by 0.1 eV for each of its atoms, and seldom by over 0.3. Alloys and other metal-rich compounds of Mo are left out in r²SCAN+U, and one of them might lower the mixture."], "on_the_method": {"known_error": "We have no test on magnets or on bands as narrow as its electrons' and holes', whose masses depend strongly on the functional and the U, and whose real carriers often hop as small polarons."}}, "run_times": {"this_property": ["r²SCAN+U single point with band energies, 5 runs (36 atoms, 60 k-points, spin-polarised): from 19 s (bands at 1 k-point) to 6.4 min (bands at 320 k-points) on 16 vCPUs, summing to 16 min.", "BoltzTraP2, band interpolation and Boltzmann transport (36 atoms, 12 bands, 187 irreducible k-points): 3 s on 4 vCPUs (AMD EPYC).", "Together these used 4.3 vCPU-hours."]}}